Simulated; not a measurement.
{"film": "Ir", "face": "Ir(111)", "precursor": "Ir(acac)(CO)2", "co_reactants": ["O2"], "abbreviations": {"Hacac": "acetylacetone (enol), C5H8O2", "acac": "acetylacetonate, C5H7O2"}, "about": "A calculated cycle of thermal atomic layer deposition (ALD), in growth on one face of the film itself, so it says nothing of nucleation on another material. Its values are calculated, and use a measurement only where they say so. The precursor and the process may never have been tried, and volatility wasn't calculated. * marks an adsorbed species, (g) a gas and (s) a solid. Formulas show which atoms are joined, and no multiple bonds.", "caveat": "In rev-vdW-DF2's tests of this slab with Cl, CO and an adatom, a finer k-mesh than the energies' moved an energy of adsorption by up to 0.02 eV (1.0%), a wider cell (where the site was the same) by 0.05 eV (2.3%), and more held layers by 0.06 eV (2.9%), where the percentages are of those energies' mean size.", "series": ["Thermal ALD on Ir(111) with O2, in which the metal's precursor changes", "Thermal ALD on Ir(111) from Ir(acac)(CO)2, in which the co-reactant changes", "Thermal ALD from Ir(acac)(CO)2 and O2, in which the film or its face changes"], "conditions": "Ir(acac)(CO)2 at 10 Pa for 2 s, then O2 at 100 Pa for 10 s, each followed by 5 s in vacuum.", "method": {"slab": "The slab was cut from the crystal at rev-vdW-DF2's lattice (a = 3.859 Å), and is 11.1 Å thick, with its lowest 67% of atoms held.", "dft": "Plane-wave PAW DFT in our DFT code. Each adsorbed fragment and each step was calculated alone on a slab about 11 to 14 Å wide. Learned potentials proposed poses and paths, and rev-vdW-DF2 gave the structures and the adsorbates' harmonic vibrations. r²SCAN+rVV10, optB88-vdW and RPBE are single points on those. optB88-vdW is close kin to rev-vdW-DF2, so their agreement shows little. RPBE has no dispersion, and can leave a molecule unbound on those structures, which acts as a false barrier to its landing, so its kinetics means little for bulky precursors.", "network": "The steps were listed by rule: the loss of each ligand, the scissions of small fragments, chosen transfers of H and of ligands, and the ways to volatile products. A step outside that list may be faster. A metal complex or silane that any of our cycles doses is taken only in the pose in which it lands, even where a step makes it on the face. Some have a form that is lower by 0.2 to about 2 eV, so such a step can be far too slow. A larger ligand breaks down only by the one or two routes that a rough search with the learned potential PET-MAD found easiest, and takes H in one order. That choice matters: for one Ru precursor, adding other cycles' carbon fragments cut the growth 7 to 600 times, and the precursor's own deposition thousands of times.", "rates": "Harmonic transition-state theory, on the adsorbates' own modes less a saddle's lowest, with those under 50 cm⁻¹ raised to that, and ideal gases with their full entropy. There's no tunnelling, and equivalent paths count once. Diffusion and a molecule's landing in its adsorbed state are assumed to have no barrier. An atom joins or leaves a solid, with no barrier, as a bare adatom. On a flat face a lone one usually lies well above the solid, so the last ligand may leave more easily at a real step or island. A metal atom can also do so with one of the face's O, as at a kink, and in a further run with one halogen. Either can give etching, which may or may not be real. Where DFT's layers of a compound film's own elements, or of Al or Zn, gather into islands, atoms also pass straight between those and the solids, which can speed etching as well as growth, though a step's values are a lone adatom's. Other atoms first have to leave theirs.", "simulation": "Our own mean-field rate equations, with 15 sites a nm² and nothing fitted to measurements, ran from the clean face for up to 100 cycles. Residues can go on building up for thousands, so even a growth that isn't marked as still changing may later fall, or stop. By-products never return, one with a metal, Si or B but no C or H leaves no faster than its vapour pressure in that functional allows (where it isn't also a reactant, and the calculated solids and 100 Pa of O2 can make it up; RPBE's is often many powers of ten above the others', and can give false etching), and the face keeps its structure. In a cycle, residues stay on top and block the face, and a solid that their chemical potentials favour is only noted. The precursor was also run by itself, on the steps that all its cycles on this face share, and once more with its metal's carbides, nitrides, oxides and phosphides free to grow and one atomic layer of the film within reach. Any carbon of its own can also become graphite, with no barrier, in a third such run, and in no other. In those three its own O, and its N except on a nitride, are crowded as its other fragments are. No other solid has a surface of its own, so the model can miss the growth of an oxide that ends a real window. The cycles ended sooner only where they repeated exactly, or were very slow to integrate. Any others are marked as still changing if their deposit varied by over 5% plus 0.005 atoms a nm² in the last 30, unless they swing. A swing's mean can depend on the time steps. Bare foreign adatoms that are under 1e-20 a site name no solid, unless the face also holds islands of them, or bare carbon chains.", "crowding": "A fragment's binding weakens as in DFT's layers of it, or of one with the same two or more atoms other than H, and steeply beyond the densest, which a small cell can make too sharp for a large ligand. Any other, and NH3, is raised by the layer's spreading pressure times its van der Waals footprint, and if it's volatile by at most its binding. Any attraction in DFT's layers is left out, unless single atoms gather into islands. A gas with a calculated vapour pressure counts as volatile above 1e-4 Pa, a sharp switch that can itself start or stop the growth. Only this cycle's own layers lend their curves, so another cycle on this face may crowd the same fragment differently. A molecule that may lie on top of the layer takes almost no room, so one that evaporates slowly can pile up past a layer. A metal complex's saddle is raised as its reactants are, and any other by the mean of its two sides. There are no hydrogen bonds between unlike species, so NH3 and H2O are hindered too much. In 5678 of our rev-vdW-DF2 calculations of a fragment or a saddle in a layer of another, made after this rule was chosen, the mean rise was 0.52 eV, and 0.80 eV by this rule, whose mean error was 0.50 eV (77% of the rises' mean size). 40% of those layers were of O, CO, Cl or F, and 75% on pure metals. A full layer can jam, since a step's products need their whole size in it, which can give a false lack of growth. Growth can be very sensitive to those sizes: making one residue 7% smaller cut one cycle's a hundredfold, and giving fragments that differ only in H their own sizes, in place of one, moved some onsets by over 200 K, in several functionals alike. The model also assumes that H crowds only H, that bare metal atoms crowd only each other, that a co-reactant's own O, N, halogen, Si, B, Al or Zn species crowd only each other (but for O beside a halide or oxide precursor), and that all the rest crowd each other. In DFT's layers those groups do crowd each other. The assumption stands in for a real layer's defects and for reactions on top of it, so the groups' amounts can add up to more than a real face holds. One further run has a single group. Where a layer was calculated in two cells, and its lone fragment binds more strongly in the wider one than in the narrower, that gain is left out, as is any smaller repulsion."}, "checks_against_measurements": ["This model missed our pass mark against published processes (70% of each outcome right, and temperatures within 50 K, better than guessing their median and 75% in order). So did an earlier version, whose cases guided its changes. It ran at its own doses, on flat faces, and is fitted to no case, but wasn't built blind to any. Growth counted, self-limited or not, at any temperature that the paper tried, unless one foreign solid stayed favoured. The figures are rev-vdW-DF2's. Its new cases are too few for a pass. Of 6 processes that grew the metal, it grew it in 3, but all of those are just old cases with one more dose. In 6 that grew an oxide or a nitride, it grew no metal, but nothing else either. For 7 precursors, its temperatures of decomposition were a mean 219 K from the published ones (42% of the absolute temperature; +162 K with its sign), or 120 K (23%; +40 K) if their carbon can become graphite, against 85 K for guessing their median. Many of the published ones are only upper bounds, and one is disputed. On the old cases, which are no test of the changes, it grew the metal in 19 of the 24 that did (RPBE in 4, and rev-vdW-DF2 in 2 if every adsorbate crowds every other), and wrongly in 3 of the 11 that didn't. It was off by 78 K (16%; +58 K) in 18 lowest reported temperatures of growth, against 47 K for guessing, and by 267 K (50%; +255 K) in 8 of decomposition, or 126 K (24%; +37 K) with graphite, against 86 K. Temperatures outside 50 to 650 °C count as those ends, and without graphite 9 of the 15 precursors didn't decompose below 650 °C. Most of the processes that grew the metal burn the ligands of Ru, Rh or Ir, and none confirms the model's growth from a chloride, or of a silicide or an aluminide.", "Against the tabulated enthalpies of 26 whole reactions of 12 precursors (halides, carbonyls and RuO₄), for each molecule of precursor, the mean absolute error was 1.57 eV (47% of the mean size) in rev-vdW-DF2, 1.59 (47%) in r²SCAN+rVV10, 1.94 (57%) in optB88-vdW and 1.76 (52%) in RPBE. Every one was too far uphill in every method, so the methods' spread doesn't show this error. VASP repeated three of them in all but RPBE, and was a further 0.05 to 0.36 eV uphill (2% to 13% of the error). In rev-vdW-DF2, 93 differences between them of over 0.3 eV (5.1 on average) were 15% off, and 95% had the right sign. So rev-vdW-DF2 missed our pass mark (0.5 eV and 15%). For 3 that burn two precursors' ligands, the mean absolute error was 5.53 eV (8.9% of the mean size) in rev-vdW-DF2, 4.46 (7.1%) in r²SCAN+rVV10, 5.67 (9.1%) in optB88-vdW and 4.88 (7.8%) in RPBE. So rev-vdW-DF2 missed our pass mark (the same).", "Against 15 barriers of small molecules on Ru, Rh, Ir and NiAl, derived from measurements (three are those of functionals that match molecular beams, one of them RPBE), the mean absolute error was 0.41 eV (46% of the mean size) in rev-vdW-DF2, 0.50 (55%) in r²SCAN+rVV10, 0.35 (39%) in optB88-vdW and 0.16 (18%) in RPBE. On average rev-vdW-DF2 put the 7 from the gas 0.56 eV (77%) too low, the 5 splittings on the surface 0.29 eV (31%) too low and the 3 recombinations 0.28 eV (22%) too high. In rev-vdW-DF2, 29 differences between them of over 0.2 eV (0.87 on average) were 58% off, and 86% had the right sign. So rev-vdW-DF2 missed our pass mark (0.2 eV and 25%, with differences under 50% off and 85% right in sign). RPBE met it. Trends between faces are barely tested. No measured case had a halogen, a precursor or a large ligand, or was on Mo or a silicide.", "Against 9 binding energies of H, O and small molecules on Ru, Rh and Ir, derived from measurements, the mean absolute error was 0.33 eV (29% of the mean size) in rev-vdW-DF2, 0.49 (43%) in r²SCAN+rVV10, 0.33 (29%) in optB88-vdW and 0.29 (25%) in RPBE. In rev-vdW-DF2, all of them were too strong. RPBE's error is mostly that of NH₃ and two alkanes, which it binds too weakly or not at all. In rev-vdW-DF2, 7 differences between them of over 0.2 eV (0.61 on average) were 25% off, and 100% had the right sign. So rev-vdW-DF2 missed our pass mark (0.2 eV and 25%, with differences under 50% off and 85% right in sign). Trends between faces are barely tested. No measured case had a halogen, a precursor or a large ligand, or was on Mo or a compound."], "this_network": {"fragments": 61, "steps": {"with a saddle": 119, "with an estimated top": 3, "left out for want of a value": 1}, "layers": 11, "left_out": ["CH3CH* + O* → CH3C* + OH*"]}, "how_steps_are_given": "Each functional's list is the reaction energy and the barrier (electronic, in eV), and log10 of the rate constant per second at 200, 300 and 400 °C. All are for the bare face, and count from reactants that lie apart, so crowding changes them. A rate is the constant times each reactant's coverage, and a landing's is for one site at its dose's pressure. The bonds and the prefactor are rev-vdW-DF2's, and the prefactor goes with the electronic barrier at 300 °C. The lists of fastest steps rank only scissions, chosen transfers and desorption, and not additions or most other reverse steps, which may be faster.", "cycle": {"simulation": "rev-vdW-DF2's at 250 °C", "outcome": "self-limited growth", "its last cycle's balance for each Ir atom, to two figures, without traces but with side reactions, which an endless supply of gas can make huge": "Ir(acac)(CO)2(g) + 5.7 O2(g) → Ir(s) + 6.4 CO2(g) + 0.59 CO(g) + 1.5 H2(g) + 1.9 H2O(g)", "route": "One closed route along that cycle's net flows, for one unit of Ir. Others run beside it, so its net reaction needn't be the balance.", "net": {"reaction": "Ir(acac)(CO)2(g) + 6 O2(g) → Ir(s) + 7 CO2(g) + 3/2 H2(g) + 2 H2O(g)", "electronic energy, and free energy at 200, 300 and 400 °C with each gas at 1 bar, in eV": {"rev-vdW-DF2": [-24.96, -27.01, -27.4, -27.8], "r²SCAN+rVV10": [-24.54, -26.59, -26.98, -27.38], "optB88-vdW": [-24.83, -26.88, -27.27, -27.67], "RPBE": [-24.57, -26.62, -27.02, -27.41]}, "agreement": "The functionals agree on the sign at 300 °C, where they differ by up to 0.42 eV, or 2% of its mean size.", "by_other_methods": {"about": "Enthalpy at 298 K, partly from measurement. The gases and the solid's free atoms are in each method, in Gaussians, with rev-vdW-DF2's vibrations. The atoms condense by their elements' measured enthalpies of sublimation (CRC Handbook, 2000), and a compound forms from its elements in rev-vdW-DF2. It has no spin–orbit coupling, whose lowering of a heavy atom would put deposition further downhill. No rate or simulation uses it. Against the tabulated enthalpies of 12 reductions of gaseous halides and oxides by H₂, the mean absolute error was 0.46 eV (20% of the mean size) in ωB97M-V, 0.55 (23%) in ωB97M(2) and 0.35 (15%) in CCSD(T). So ωB97M-V missed our pass mark (0.5 eV and 15%). On the 26 reactions by which the slabs' methods were checked, the mean absolute error was 0.72 eV (21% of the mean size) in ωB97M-V, 0.85 (25%) in ωB97M(2) and 0.32 (9.4%) in CCSD(T). On the 3 that burn ligands, the mean absolute error was 1.68 eV (2.7% of the mean size) in ωB97M-V, 1.68 (2.7%) in ωB97M(2) and 0.32 (2.1%) in CCSD(T) (on the 1 that gave a value). No scored case had Rh or Ir.", "enthalpy_at_25_°C_eV": {"CCSD(T)": -26.29, "ωB97M-V": -26.09, "ωB97M(2)": -25.58}}}, "doses": [{"dose": "Ir(acac)(CO)2", "sum": "Ir(acac)(CO)2(g) + 3 O* → Ir(s) + CH3C(C)O* + 3 CO2(g) + 3/2 H2(g) + CH*", "steps": [{"step": "Ir(acac)(CO)2(g) → Ir(acac)(CO)2*", "rev-vdW-DF2": [-2.99, 0.0, 3.6, 3.6, 3.6], "r²SCAN+rVV10": [-3.57, 0.0, 3.6, 3.6, 3.6], "optB88-vdW": [-3.0, 0.0, 3.6, 3.6, 3.6], "RPBE": [-0.96, 0.0, 3.6, 3.6, 3.6]}, {"step": "Ir(acac)(CO)2* → Ir(acac)(CO)* + CO*", "rev-vdW-DF2": [-0.07, 0.42, 7.6, 8.3, 8.8], "r²SCAN+rVV10": [-0.07, 0.35, 8.3, 8.9, 9.4], "optB88-vdW": [-0.08, 0.45, 7.3, 8.1, 8.6], "RPBE": [-0.33, 0.79, 3.7, 5.1, 6.1], "bonds_at_the_saddle": "Ir–C 2.91 Å", "log10_prefactor": 12.0}, {"step": "Ir(acac)(CO)* → Ir(acac)* + CO*", "rev-vdW-DF2": [-0.04, 0.33, 8.7, 9.2, 9.6], "r²SCAN+rVV10": [-0.18, 0.22, 9.8, 10.1, 10.4], "optB88-vdW": [0.06, 0.34, 8.5, 9.1, 9.5], "RPBE": [0.39, 0.83, 3.3, 4.8, 5.9], "bonds_at_the_saddle": "Ir–C 2.63 Å", "log10_prefactor": 12.1}, {"step": "Ir(acac)* + O* → IrO(acac)*", "rev-vdW-DF2": [0.09, 0.68, 6.9, 8.2, 9.2], "r²SCAN+rVV10": [0.17, 0.87, 4.8, 6.5, 7.7], "optB88-vdW": [-0.02, 0.58, 7.8, 9.0, 9.9], "RPBE": [-0.37, 0.0, 13.0, 13.1, 13.1], "bonds_at_the_saddle": "Ir–O 2.52 Å", "log10_prefactor": 14.2}, {"step": "IrO(acac)* → IrO* + acac*", "note": "Its top is the highest of several saddles.", "rev-vdW-DF2": [-0.57, 0.53, 7.4, 8.3, 9.0], "r²SCAN+rVV10": [-0.61, 0.53, 7.4, 8.3, 9.0], "optB88-vdW": [-0.43, 0.56, 7.0, 8.0, 8.7], "RPBE": [-0.21, 0.91, 3.4, 5.0, 6.2], "bonds_at_the_saddle": "Ir–O 2.07 Å", "log10_prefactor": 13.0}, {"step": "acac* → CH3C(O)CC(CH3)O* + H*", "rev-vdW-DF2": [-0.39, 0.5, 9.4, 10.2, 10.7], "r²SCAN+rVV10": [-0.48, 0.52, 9.2, 10.0, 10.5], "optB88-vdW": [-0.36, 0.51, 9.2, 10.0, 10.6], "RPBE": [-0.46, 0.32, 11.2, 11.7, 12.0], "bonds_at_the_saddle": "C–H 1.48 Å", "log10_prefactor": 14.5}, {"step": "CH3C(O)CC(CH3)O* → CH3C(C)O* + CH3CO*", "rev-vdW-DF2": [-0.19, 0.73, 5.0, 6.3, 7.1], "r²SCAN+rVV10": [-0.17, 0.74, 4.9, 6.2, 7.1], "optB88-vdW": [-0.17, 0.83, 4.0, 5.4, 6.4], "RPBE": [-0.48, 0.88, 3.5, 5.0, 6.0], "bonds_at_the_saddle": "C–C 1.90 Å", "log10_prefactor": 12.7}, {"step": "CH3CO* → CH2CO* + H*", "rev-vdW-DF2": [0.23, 0.95, 3.2, 4.7, 5.8], "r²SCAN+rVV10": [0.11, 0.88, 3.9, 5.4, 6.4], "optB88-vdW": [0.33, 1.08, 1.8, 3.5, 4.8], "RPBE": [0.49, 1.19, 0.6, 2.6, 4.0], "bonds_at_the_saddle": "C–H 1.48 Å", "log10_prefactor": 13.1}, {"step": "CH2CO* → CHCO* + H*", "rev-vdW-DF2": [-0.23, 0.38, 10.8, 11.3, 11.7], "r²SCAN+rVV10": [-0.17, 0.45, 10.1, 10.7, 11.2], "optB88-vdW": [-0.22, 0.42, 10.3, 10.9, 11.4], "RPBE": [-0.35, 0.26, 12.1, 12.4, 12.6], "bonds_at_the_saddle": "C–H 1.43 Å", "log10_prefactor": 14.7}, {"step": "CHCO* → CO* + CH*", "rev-vdW-DF2": [-1.31, 0.41, 9.4, 10.1, 10.6], "r²SCAN+rVV10": [-1.49, 0.37, 9.9, 10.5, 10.9], "optB88-vdW": [-1.3, 0.44, 9.2, 9.9, 10.4], "RPBE": [-1.37, 0.39, 9.6, 10.3, 10.8], "bonds_at_the_saddle": "C–C 1.66 Å", "log10_prefactor": 13.7}, {"step": "IrO* → Ir(s) + O*, as at a kink, with no saddle by assumption", "reaction_energy_eV": {"rev-vdW-DF2": -0.83, "r²SCAN+rVV10": -0.92, "optB88-vdW": -0.75, "RPBE": -0.41}}, {"step": "CO* + O* → CO2*", "times": "3", "rev-vdW-DF2": [0.8, 1.28, -0.9, 1.5, 3.2], "r²SCAN+rVV10": [0.99, 1.42, -2.3, 0.4, 2.2], "optB88-vdW": [0.75, 1.3, -1.0, 1.4, 3.0], "RPBE": [0.36, 1.35, -1.5, 1.0, 2.7], "bonds_at_the_saddle": "O–C 1.76 Å", "log10_prefactor": 12.8}, {"step": "CO2* → CO2(g)", "times": "3", "rev-vdW-DF2": [0.17, 0.17, 12.3, 12.5, 12.6], "r²SCAN+rVV10": [0.26, 0.26, 11.4, 11.7, 11.9], "optB88-vdW": [0.22, 0.22, 11.8, 12.0, 12.2], "RPBE": [-0.1, 0.0, 13.0, 13.1, 13.1], "log10_prefactor": 14.0}, {"step": "2 H* → H2*", "times": "3/2", "rev-vdW-DF2": [0.96, 1.01, 4.0, 6.0, 7.3], "r²SCAN+rVV10": [1.18, 1.19, 2.2, 4.4, 6.0], "optB88-vdW": [0.88, 0.95, 4.7, 6.5, 7.8], "RPBE": [0.77, 0.93, 4.9, 6.7, 7.9], "bonds_at_the_saddle": "H–H 0.76 Å", "log10_prefactor": 14.9}, {"step": "H2* → H2(g)", "times": "3/2", "rev-vdW-DF2": [0.05, 0.05, 11.1, 11.0, 11.0], "r²SCAN+rVV10": [0.06, 0.06, 11.0, 10.9, 10.9], "optB88-vdW": [0.06, 0.06, 11.0, 10.9, 10.9], "RPBE": [-0.02, 0.0, 11.8, 11.6, 11.5], "log10_prefactor": 11.4}]}, {"dose": "O2", "sum": "CH3C(C)O* + 6 O2(g) + CH* → 4 CO2(g) + 2 H2O(g) + 3 O*", "steps": [{"step": "CH3C(C)O* → CH3CO* + C*", "rev-vdW-DF2": [-0.16, 0.63, 5.1, 6.3, 7.0], "r²SCAN+rVV10": [-0.36, 0.52, 6.3, 7.2, 7.8], "optB88-vdW": [-0.11, 0.71, 4.3, 5.6, 6.5], "RPBE": [0.12, 0.95, 1.7, 3.4, 4.6], "bonds_at_the_saddle": "C–C 1.96 Å", "log10_prefactor": 11.8}, {"step": "O2(g) → O2*", "times": "6", "rev-vdW-DF2": [-1.59, 0.0, 5.2, 5.1, 5.1], "r²SCAN+rVV10": [-1.55, 0.0, 5.2, 5.1, 5.1], "optB88-vdW": [-1.61, 0.0, 5.2, 5.1, 5.1], "RPBE": [-0.87, 0.0, 5.2, 5.1, 5.1]}, {"step": "O2* → 2 O*", "times": "6", "rev-vdW-DF2": [-2.37, 0.13, 11.9, 12.1, 12.3], "r²SCAN+rVV10": [-2.57, 0.22, 10.9, 11.3, 11.6], "optB88-vdW": [-2.37, 0.1, 12.2, 12.4, 12.5], "RPBE": [-2.16, 0.13, 11.8, 12.1, 12.2], "bonds_at_the_saddle": "O–O 1.68 Å", "log10_prefactor": 13.2}, {"step": "CH3CO* + O* → CH3C(O)O*", "rev-vdW-DF2": [-0.36, 1.0, 1.7, 3.5, 4.8], "r²SCAN+rVV10": [-0.37, 1.04, 1.3, 3.2, 4.6], "optB88-vdW": [-0.38, 1.03, 1.4, 3.3, 4.6], "RPBE": [-0.57, 1.1, 0.6, 2.7, 4.1], "bonds_at_the_saddle": "C–O 1.69 Å", "log10_prefactor": 12.4}, {"step": "CH3C(O)O* → CH2C(O)O* + H*", "rev-vdW-DF2": [0.4, 1.3, -0.1, 2.1, 3.6], "r²SCAN+rVV10": [0.25, 1.21, 0.9, 2.9, 4.3], "optB88-vdW": [0.49, 1.42, -1.4, 1.0, 2.7], "RPBE": [0.81, 1.68, -4.1, -1.3, 0.8], "bonds_at_the_saddle": "C–H 1.44 Å", "log10_prefactor": 13.5}, {"step": "CH2C(O)O* → CHC(O)O* + H*", "rev-vdW-DF2": [0.13, 0.65, 7.8, 8.9, 9.6], "r²SCAN+rVV10": [0.24, 0.77, 6.6, 7.9, 8.8], "optB88-vdW": [0.16, 0.71, 7.3, 8.4, 9.2], "RPBE": [-0.07, 0.45, 10.0, 10.6, 11.1], "bonds_at_the_saddle": "C–H 1.48 Å", "log10_prefactor": 14.6}, {"step": "CHC(O)O* → CO2* + CH*", "rev-vdW-DF2": [-0.68, 0.59, 7.8, 8.8, 9.5], "r²SCAN+rVV10": [-0.68, 0.59, 7.8, 8.8, 9.6], "optB88-vdW": [-0.7, 0.65, 7.2, 8.3, 9.1], "RPBE": [-1.05, 0.65, 7.1, 8.3, 9.1], "bonds_at_the_saddle": "C–C 1.86 Å", "log10_prefactor": 14.0}, {"step": "CO2* → CO2(g)", "times": "4", "values": "as above"}, {"step": "CH* + O* → HCO*", "times": "2", "rev-vdW-DF2": [0.29, 1.7, -4.9, -1.7, 0.5], "r²SCAN+rVV10": [0.35, 1.84, -6.3, -2.9, -0.5], "optB88-vdW": [0.21, 1.69, -4.7, -1.6, 0.6], "RPBE": [0.12, 1.67, -4.5, -1.4, 0.8], "bonds_at_the_saddle": "C–O 1.88 Å", "log10_prefactor": 13.2}, {"step": "HCO* → CO* + H*", "times": "2", "rev-vdW-DF2": [-1.07, 0.51, 8.8, 9.6, 10.2], "r²SCAN+rVV10": [-1.16, 0.61, 7.7, 8.8, 9.5], "optB88-vdW": [-1.07, 0.5, 8.9, 9.7, 10.3], "RPBE": [-1.24, 0.36, 10.4, 10.9, 11.3], "bonds_at_the_saddle": "C–H 1.18 Å", "log10_prefactor": 14.1}, {"step": "C* + O* → CO*", "rev-vdW-DF2": [-1.25, 1.87, -6.5, -3.0, -0.6], "r²SCAN+rVV10": [-1.18, 2.06, -8.5, -4.7, -2.0], "optB88-vdW": [-1.36, 1.87, -6.5, -3.0, -0.6], "RPBE": [-1.66, 1.83, -6.0, -2.6, -0.3], "bonds_at_the_saddle": "C–O 1.82 Å", "log10_prefactor": 13.4}, {"step": "CO* + O* → CO2*", "times": "3", "values": "as above"}, {"step": "H* + O* → OH*", "times": "4", "rev-vdW-DF2": [0.26, 1.18, 1.0, 3.1, 4.6], "r²SCAN+rVV10": [0.29, 1.33, -0.6, 1.8, 3.5], "optB88-vdW": [0.25, 1.21, 0.7, 2.9, 4.4], "RPBE": [0.2, 1.17, 1.1, 3.2, 4.7], "bonds_at_the_saddle": "O–H 1.43 Å", "log10_prefactor": 13.5}, {"step": "2 OH* → H2O* + O*", "times": "2", "rev-vdW-DF2": [-0.49, 0.0, 13.0, 13.1, 13.1], "r²SCAN+rVV10": [-0.47, 0.0, 13.0, 13.1, 13.1], "optB88-vdW": [-0.48, 0.0, 13.0, 13.1, 13.1], "RPBE": [-0.58, 0.0, 13.0, 13.1, 13.1], "bonds_at_the_saddle": "O–H 1.23 Å, H–O 1.20 Å", "log10_prefactor": 13.1}, {"step": "H2O* → H2O(g)", "times": "2", "rev-vdW-DF2": [0.53, 0.53, 10.0, 10.8, 11.3], "r²SCAN+rVV10": [0.7, 0.7, 8.2, 9.3, 10.1], "optB88-vdW": [0.52, 0.52, 10.1, 10.9, 11.4], "RPBE": [0.08, 0.08, 13.0, 13.1, 13.1], "log10_prefactor": 15.5}]}]}, "competing_reactions": {"fastest_steps_of_each_reactant_and_ligand": {"Ir(acac)(CO)2*": [{"step": "Ir(acac)(CO)2* → Ir(acac)(CO)* + CO*", "values": "as above"}, {"step": "Ir(acac)(CO)2* → Ir(CH3C(O)CC(CH3)O)(CO)2* + H*", "rev-vdW-DF2": [-0.22, 1.02, 3.0, 4.6, 5.7], "r²SCAN+rVV10": [-0.32, 0.99, 3.4, 4.9, 6.0], "optB88-vdW": [-0.03, 1.22, 0.9, 2.8, 4.2], "RPBE": [0.31, 1.53, -2.5, 0.1, 1.9], "bonds_at_the_saddle": "C–H 1.48 Å", "log10_prefactor": 13.6}, {"step": "Ir(acac)(CO)2* → Ir(CO)2* + acac*", "note": "Its top is the highest of several saddles.", "rev-vdW-DF2": [0.35, 1.16, 0.5, 2.6, 4.1], "r²SCAN+rVV10": [0.35, 1.17, 0.5, 2.6, 4.0], "optB88-vdW": [0.43, 1.21, 0.0, 2.2, 3.7], "RPBE": [0.48, 1.47, -2.7, -0.1, 1.8], "bonds_at_the_saddle": "Ir–O 2.51 Å", "log10_prefactor": 12.8}, {"step": "Ir(acac)(CO)2* → Ir(acac)(CO)2(g)", "rev-vdW-DF2": [2.99, 2.99, -12.9, -7.4, -3.6], "r²SCAN+rVV10": [3.57, 3.57, -19.0, -12.5, -7.9], "optB88-vdW": [3.0, 3.0, -13.0, -7.5, -3.7], "RPBE": [0.96, 0.96, 8.7, 10.4, 11.5], "log10_prefactor": 18.9}], "O2*": [{"step": "O2* → 2 O*", "values": "as above"}, {"step": "O2* → O2(g)", "rev-vdW-DF2": [1.59, 1.59, 0.3, 3.2, 5.1], "r²SCAN+rVV10": [1.55, 1.55, 0.8, 3.6, 5.5], "optB88-vdW": [1.61, 1.61, 0.2, 3.0, 5.0], "RPBE": [0.87, 0.87, 8.0, 9.5, 10.5], "log10_prefactor": 17.2}], "acac*": [{"step": "acac* → CH3C(O)CC(CH3)O* + H*", "values": "as above"}, {"step": "acac* → CH3C(CH)O* + CH3CO*", "rev-vdW-DF2": [-0.71, 0.39, 9.1, 9.8, 10.3], "r²SCAN+rVV10": [-0.8, 0.41, 9.0, 9.7, 10.2], "optB88-vdW": [-0.7, 0.37, 9.3, 10.0, 10.4], "RPBE": [-0.94, 0.36, 9.5, 10.1, 10.6], "bonds_at_the_saddle": "C–C 2.10 Å", "log10_prefactor": 13.2}, {"step": "acac* + O* → CH3C(O)CC(CH3)O* + OH*", "rev-vdW-DF2": [-0.13, 0.83, 5.7, 7.0, 8.0], "r²SCAN+rVV10": [-0.19, 0.88, 5.2, 6.6, 7.7], "optB88-vdW": [-0.11, 0.83, 5.6, 7.0, 8.0], "RPBE": [-0.26, 0.64, 7.7, 8.8, 9.5], "bonds_at_the_saddle": "C–H 1.28 Å, H–O 1.40 Å", "log10_prefactor": 14.4}], "CO*": [{"step": "CO* → CO(g)", "rev-vdW-DF2": [2.18, 2.18, -6.5, -2.7, 0.0], "r²SCAN+rVV10": [2.43, 2.43, -9.2, -4.8, -1.8], "optB88-vdW": [2.13, 2.13, -6.0, -2.3, 0.4], "RPBE": [1.8, 1.8, -2.5, 0.7, 2.9], "log10_prefactor": 16.5}, {"step": "CO* → C* + O*", "rev-vdW-DF2": [1.25, 3.12, -20.5, -14.8, -10.8], "r²SCAN+rVV10": [1.18, 3.24, -21.8, -15.9, -11.8], "optB88-vdW": [1.36, 3.23, -21.7, -15.8, -11.7], "RPBE": [1.66, 3.49, -24.5, -18.1, -13.6], "bonds_at_the_saddle": "C–O 1.82 Å", "log10_prefactor": 12.6}]}, "the_precursor_alone": {"about": "One dose and purge of the precursor on the clean face at 400 °C, in rev-vdW-DF2's simulation.", "gases_given_off_less_taken_up_per_nm2": {"CO(g)": 46, "H2(g)": 26, "C2H2(g)": 14, "Ir(acac)(CO)2(g)": -12, "CH2CO(g)": 0.66}, "left_on_each_nm2": {"C*": 3.1, "CH*": 1.4, "C2*": 0.85, "CHC*": 0.3}, "one_of_its_routes": "Ir(acac)(CO)2(g) → Ir(s) + 3/2 C2H2(g) + 4 CO(g) + 2 H2(g)", "steps": [{"step": "Ir(acac)(CO)2(g) → Ir(acac)(CO)2*", "values": "as above"}, {"step": "Ir(acac)(CO)2* → Ir(acac)(CO)* + CO*", "values": "as above"}, {"step": "Ir(acac)(CO)* → Ir(acac)* + CO*", "values": "as above"}, {"step": "Ir(acac)* → Ir(CH3C(O)CC(CH3)O)* + H*", "rev-vdW-DF2": [-0.18, 0.9, 5.1, 6.5, 7.6], "r²SCAN+rVV10": [-0.25, 0.91, 4.9, 6.4, 7.5], "optB88-vdW": [-0.1, 0.95, 4.4, 6.0, 7.2], "RPBE": [0.08, 1.09, 3.0, 4.9, 6.1], "bonds_at_the_saddle": "C–H 1.50 Å", "log10_prefactor": 14.4}, {"step": "Ir(CH3C(O)CC(CH3)O)* → Ir* + CH3C(O)CC(CH3)O*", "rev-vdW-DF2": [0.32, 0.93, 3.7, 5.5, 6.7], "r²SCAN+rVV10": [0.33, 0.97, 3.3, 5.1, 6.4], "optB88-vdW": [0.27, 0.83, 4.8, 6.3, 7.4], "RPBE": [0.18, 0.78, 5.3, 6.7, 7.8], "bonds_at_the_saddle": "Ir–O 2.68 Å", "log10_prefactor": 13.6}, {"step": "CH3C(O)CC(CH3)O* → CH3C(C)O* + CH3CO*", "values": "as above"}, {"step": "CH3C(C)O* → CH3CO* + C*", "values": "as above"}, {"step": "CH3CO* → CH2CO* + H*", "times": "2", "values": "as above"}, {"step": "CH2CO* → CHCO* + H*", "times": "2", "values": "as above"}, {"step": "CHCO* → CO* + CH*", "times": "2", "values": "as above"}, {"step": "CO* → CO(g)", "times": "4", "values": "as above"}, {"step": "C* + H* → CH*", "rev-vdW-DF2": [-0.47, 0.63, 6.5, 7.6, 8.4], "r²SCAN+rVV10": [-0.37, 0.68, 6.0, 7.2, 8.1], "optB88-vdW": [-0.5, 0.66, 6.2, 7.3, 8.2], "RPBE": [-0.54, 0.62, 6.6, 7.7, 8.5], "bonds_at_the_saddle": "C–H 1.53 Å", "log10_prefactor": 13.2}, {"step": "2 CH* → C2H2*", "times": "3/2", "rev-vdW-DF2": [0.63, 1.26, -0.6, 1.8, 3.5], "r²SCAN+rVV10": [0.71, 1.31, -1.2, 1.3, 3.0], "optB88-vdW": [0.56, 1.23, -0.3, 2.0, 3.6], "RPBE": [0.58, 1.23, -0.3, 2.0, 3.6], "bonds_at_the_saddle": "C–C 2.33 Å", "log10_prefactor": 12.9}, {"step": "C2H2* → C2H2(g)", "times": "3/2", "rev-vdW-DF2": [3.06, 3.06, -14.7, -9.2, -5.3], "r²SCAN+rVV10": [3.38, 3.38, -18.1, -12.0, -7.7], "optB88-vdW": [2.89, 2.89, -13.0, -7.7, -4.0], "RPBE": [2.31, 2.31, -6.8, -2.6, 0.3], "log10_prefactor": 17.7}, {"step": "2 H* → H2*", "times": "2", "values": "as above"}, {"step": "H2* → H2(g)", "times": "2", "values": "as above"}, {"step": "Ir* → Ir(s)", "reaction_energy_eV": {"rev-vdW-DF2": -1.83, "r²SCAN+rVV10": -1.93, "optB88-vdW": -1.73, "RPBE": -1.72}}]}, "by_thermodynamics": {"about": "Each reactant's most favourable overall reaction by itself or with the film, whatever its rate, among the calculated solids and this network's gases, by rev-vdW-DF2's free energy at 300 °C.", "Ir(acac)(CO)2": {"reaction": "Ir(acac)(CO)2(g) → Ir(s) + 13/4 C(s) + 2 CO2(g) + 7/4 CH4(g)", "electronic energy, and free energy at 200, 300 and 400 °C with each gas at 1 bar, in eV": {"rev-vdW-DF2": [-2.57, -4.21, -4.52, -4.82], "r²SCAN+rVV10": [-2.59, -4.23, -4.54, -4.84], "optB88-vdW": [-2.44, -4.08, -4.39, -4.69], "RPBE": [-2.17, -3.81, -4.12, -4.43]}, "agreement": "The functionals agree on the sign at 300 °C, where they differ by up to 0.42 eV, or 10% of its mean size."}, "O2": {"reaction": "Ir(s) + O2(g) → IrO2(s)", "electronic energy, and free energy at 200, 300 and 400 °C with each gas at 1 bar, in eV": {"rev-vdW-DF2": [-2.81, -1.81, -1.61, -1.41], "r²SCAN+rVV10": [-2.98, -1.98, -1.78, -1.58], "optB88-vdW": [-3.06, -2.06, -1.87, -1.67], "RPBE": [-1.8, -0.8, -0.61, -0.41]}, "agreement": "The functionals agree on the sign at 300 °C, where they differ by up to 1.26 eV, or 86% of its mean size."}}, "decomposition_in_the_gas": {"method": "Single points in Gaussian bases in our DFT code, on PBE0-D3(BJ) structures, for the single steps that a search with the learned potential OrbMol-v2 found likeliest. Saddles have transition-state theory's rates, and bonds that break without one a ceiling, from rejoining at every collision. The rates are for 10 Pa of the vapour in 100 Pa of N2, and are forward ones alone, so less is lost where the products rejoin. Surfaces, chains and routes of several steps aren't counted, and can be far faster. Against 5 measured rates of silanes' and aluminium alkyls' eliminations at high pressure, the rates were off by a mean factor of 18.1 in ωB97M-V, 19.8 in PBE0-D3(BJ) and 86.0 in r²SCAN-D4. As free-energy barriers, in ωB97M-V, 8 differences between them of over 0.2 eV (0.68 on average) were 29% off, and 100% had the right sign. So ωB97M-V missed our pass mark (tenfold, with differences under 50% off and 85% right in sign). No transition metal's rate was checked, nor the slowing at low pressure. These rates aren't in the simulation.", "Ir(acac)(CO)2": {"fastest_at_400_°C": "Ir(acac)(CO)2 → Ir(acac)(CO) + CO", "log10 of a ceiling on the calculated channels' forward rate per second at 200, 300 and 400 °C": {"ωB97M-V": [-11.7, -6.4, -2.7], "PBE0-D3(BJ)": [-14.8, -9.0, -5.0], "r²SCAN-D4": [-15.8, -9.8, -5.7], "ωB97M(2)": [-13.8, -8.1, -4.2], "CCSD(T)": [-12.9, -7.4, -3.6]}}, "O2": {"fastest_at_400_°C": "O2 → 2 O", "log10 of a ceiling on the calculated channels' forward rate per second at 200, 300 and 400 °C": {"ωB97M-V": [-48.3, -38.7, -32.0], "PBE0-D3(BJ)": [-49.1, -39.4, -32.5], "r²SCAN-D4": [-51.4, -41.2, -34.1], "ωB97M(2)": [-47.9, -38.4, -31.7], "CCSD(T)": [-45.8, -36.6, -30.2]}}}}, "simulated_growth": {"about": "Simulated every 25 °C. Growth is the metal's atoms a nm² in the last cycle, and counts from 0.15. It's unlimited, as in chemical vapour deposition, if it's over 30 or if a dose of the precursor by itself still deposits over a quarter as much after 200 to 1,900 s of it, on the shared steps, which lack any traps or routes that this cycle's add. That deposit may then still be changing, by tenfold or more. What one reactant deposits otherwise is named at about that share, and etching is a net loss of the metal. Such rates assume an endless supply of gas. Self-limited growth needn't be saturated, since the cycle may clear the residues that stop a reactant by itself. A window is where growth is self-limited, the metal's share of the deposit is within 9 at.% of the film's, the precursor doesn't go on depositing with its residues, and no foreign solid is named. One is named only if it's favoured at the end of every dose (in unlimited growth, of the precursor's), among the elements and the incomplete set of compounds, nearly all binary, that were calculated. The face also has to hold over one atom a nm² of each of its foreign elements, even if only in whole ligands, so a solid may be favoured within a window too. Of several, the one that gains most for each of its atoms is named, though another may be more stable. All four functionals put every checked deposition from a halide, a carbonyl or RuO4 too far uphill, by about half of its enthalpy's mean size, so a lack of growth, or etching, may be false even where they agree.", "doubt": "The precursor's carbon has no sink in the model's main runs, so any that stays shuts the face, and limits the growth by assumption. A lack of deposition by the precursor alone, or a window's upper end, is therefore no sign that it's stable. In the other limit, if its carbon can also become graphite with no barrier, which may be too easy, the precursor alone first goes on depositing at 175 °C in rev-vdW-DF2. Only bare C atoms and chains become graphite, so any other fragments can jam the face, and delay that by over 100 K. IrO2 or IrO3 leaves as fast as its vapour pressure in the model allows at 325 to 650 °C in rev-vdW-DF2; 500 to 650 °C in r²SCAN+rVV10; 325 to 650 °C in optB88-vdW. That rate is an upper bound, and the pressure can be several powers of ten off, so any etching, onset or end of growth there is unsure. At 125 °C in r²SCAN+rVV10 the cycles don't settle, but swing, and their mean is given. Such swings need the model's uniform layer, and may not be real. Up to 400 °C the film is etched as IrO3 in only some functionals (50 to 400 °C in RPBE), so that may be their error. At 50 °C that gas's vapour pressure is about 1e-21 Pa in rev-vdW-DF2, 1e-30 Pa in r²SCAN+rVV10, 1e-22 Pa in optB88-vdW and 1e2 Pa in RPBE. Whether rev-vdW-DF2 has a window rests on which adsorbates are assumed to crowd each other.", "rev-vdW-DF2": {"outcomes": {"50 to 125 °C": "no growth of Ir, with solid C favoured", "150 to 175 °C": "self-limited growth, with solid C favoured", "200 to 300 °C": "self-limited growth", "325 to 400 °C": "unlimited growth, with solid C favoured", "425 to 650 °C": "etching"}, "°C": [100, 150, 200, 250, 300, 350, 400], "Ir in a cycle": [0, 0.79, 3.0, 3.4, 3.9, 4.5, 5.1], "Ir from the precursor alone, with no sink for its carbon": [0, 0.015, 0, 0.018, 0.36, 2.4, 8.9], "Ir from the precursor alone, if its residues can form solids, and its carbon graphite, with no barrier": [0, 0.11, 1.5, 22, 220, 1600, 8200], "C left in broken ligands by its first dose": [6.7, 5.9, 7.4, 13, 13, 8.8, 6.8], "at_125_°C_where_the_cycles_give_no_growth": {"left_on_each_nm2": {"O*": 11, "CH3C(O)O*": 5.4, "CH3C(C)O*": 0.35, "CH3C(CH)O*": 0.27}}}, "r²SCAN+rVV10": {"outcomes": {"50 to 125 °C": "no growth of Ir, with solid C favoured", "150 to 225 °C": "self-limited growth, with solid C favoured", "250 to 350 °C": "self-limited growth", "375 to 650 °C": "unlimited growth, with solid C favoured"}, "°C": [100, 150, 200, 250, 300, 350, 400], "Ir in a cycle": [0, 2.0, 2.7, 3.4, 3.6, 4.4, 11], "Ir from the precursor alone, with no sink for its carbon": [0, 0.0058, 0, 0, 0.11, 0.95, 7.5], "Ir from the precursor alone, if its residues can form solids, and its carbon graphite, with no barrier": [0, 0.021, 0.37, 4.4, 47, 370, 2200], "where_the_layer_swings_from_cycle_to_cycle_so_that_the_last_ones'_mean_is_given": "125 °C", "C left in broken ligands by its first dose": [7.5, 6.3, 5.0, 8.2, 10, 9.7, 8.7], "at_125_°C_where_the_cycles_give_no_growth": {"left_on_each_nm2": {"O*": 9.6, "CH3C(O)O*": 5.6, "CH*": 0.78}}}, "optB88-vdW": {"outcomes": {"50 to 175 °C": "no growth of Ir, with solid C favoured", "200 to 225 °C": "self-limited growth, with solid C favoured", "250 to 325 °C": "self-limited growth", "350 to 475 °C": "unlimited growth, with solid C favoured", "500 to 650 °C": "etching"}, "°C": [100, 150, 200, 250, 300, 350, 400], "Ir in a cycle": [0, 0, 1.2, 3.0, 3.7, 4.9, 8.2], "Ir from the precursor alone, with no sink for its carbon": [0, 0.008, 0, 0.0073, 0.21, 1.9, 8.3], "Ir from the precursor alone, if its residues can form solids, and its carbon graphite, with no barrier": [0, 0.12, 2.1, 33, 340, 2400, 12000], "C left in broken ligands by its first dose": [7.3, 6.3, 11, 16, 16, 12, 5.7], "at_175_°C_where_the_cycles_give_no_growth": {"left_on_each_nm2": {"O*": 8.3, "CH3C(O)O*": 5.8, "IrO3*": 1.1, "CH3C(C)O*": 0.26}, "most_limiting_step": "None was confirmed. Making CH3C(CH)O* → CH3CO* + CH* ten times faster both ways raises the growth a few cycles later from -3e-05 to 0.00075, the most of 14 tried that pile up no residue, but that gain fades. Over the last 20 of 200 more cycles the mean growth is -4.3e-05 with that haste, and -7e-06 without. No other step was followed so long."}}, "RPBE": {"outcomes": {"50 to 275 °C": "etching, with solid C favoured", "300 to 650 °C": "etching"}, "°C": [100, 150, 200, 250, 300, 350, 400], "Ir in a cycle": [-40, -280, -1300, -4600, -12000, -26000, -49000], "Ir from the precursor alone, with no sink for its carbon": [0, 0, 0, 0, 0, 0, 0], "Ir from the precursor alone, if its residues can form solids, and its carbon graphite, with no barrier": [0, 0.0072, 0.036, 0.32, 0.53, 0.47, 0.38], "C left in broken ligands by its first dose": [0, 0.23, 0.91, 0.76, 0.98, 0.93, 0.73]}, "rev-vdW-DF2, if every adsorbate crowds every other": {"50 to 250 °C": "no growth of Ir, with solid C favoured", "275 to 300 °C": "self-limited growth, with solid C favoured", "325 to 425 °C": "unlimited growth, with solid C favoured", "450 to 650 °C": "etching"}}, "one_simulated_cycle": {"about": "Cycle 3 of rev-vdW-DF2's simulation at 250 °C, on each nm². Only the largest amounts are given.", "doses": [{"dose": "Ir(acac)(CO)2", "gases_given_off_less_taken_up": {"CO2(g)": 9.4, "H2(g)": 5.2, "Ir(acac)(CO)2(g)": -3.4, "CO(g)": 2.0, "H2O(g)": 0.58}, "left_after_its_purge": {"CH*": 4.9, "CH3C(C)O*": 2.2, "O*": 0.52, "CH2C*": 0.13, "CCO*": 0.08, "CH3C*": 0.066}}, {"dose": "O2", "gases_given_off_less_taken_up": {"O2(g)": -19, "CO2(g)": 12, "H2O(g)": 6.0, "H2(g)": 0.011}, "left_after_its_purge": {"O*": 11}}]}, "simulated_window_up_to_400_°C": {"rev-vdW-DF2": "200 to 300 °C", "r²SCAN+rVV10": "250 to 350 °C", "optB88-vdW": "250 to 325 °C", "RPBE": "none", "agreement": "The functionals disagree on whether there is one.", "rev-vdW-DF2, if every adsorbate crowds every other": "none", "rev-vdW-DF2, if the steps whose tops weren't found have no barrier": "200 to 300 °C", "what the precursor's own deposition leaves of each window if its carbon can also become graphite with no barrier": {"rev-vdW-DF2": "none", "r²SCAN+rVV10": "none", "optB88-vdW": "none"}, "caveat": "Within rev-vdW-DF2's window, a long dose of the precursor by itself favours solid C. It might go on decomposing on that solid, which the model can't show, so a real window may end far lower.", "solids_within_a_cycle": "At 250 °C rev-vdW-DF2 favours solid C after Ir(acac)(CO)2, by 1.01 eV an atom; and IrO2 after O2, by 0.46 eV an atom. The model keeps such atoms on top, for another dose to remove, so a real film may be less pure, or that solid.", "self-limited growth, without the window's other conditions": {"rev-vdW-DF2": "150 to 300 °C", "r²SCAN+rVV10": "150 to 350 °C", "optB88-vdW": "200 to 325 °C", "RPBE": "none"}}}